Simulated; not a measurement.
{"formula": "Ba8As4Br3Cl", "space_group": "R-3m", "property": "orbital make-up of the electronic states", "method": {"name": "r²SCAN+rVV10, with Löwdin's projections of the states", "program": "our DFT code", "known_error": "In our tests on 61 crystals, our DFT code and VASP agreed within 0.05 eV on a centre and 1 point on a share nine times in ten, but another choice of orbitals often changes a share by 10 to 60% of itself, and typically moves a centre by 0.1 eV, or by 0.3 for an early metal's d and 0.7 for a metal's p."}, "notes": ["Our DFT code projects the states on free atoms' orbitals, made orthogonal by Löwdin's method, and our own script averages over energy, so counts and shares are approximate.", "A shell's centre is the mean energy of the middle 80% of its filled states, over all its element's atoms, and its marks are the means around their 10% and 90% points. Its count includes its share of the bonds, so a formally empty shell has one too.", "Energies are from the valence-band top, and states are counted down to −17 eV. A shell may have gaps between its marks, so its centre is a mean and needn't be a level. Weight in a distant band can pull a mark far out, and the centre too.", "The shares of the highest filled and the lowest empty state are means over any states that are degenerate with them. Those within 0.3 eV can differ, since a flatter band nearby can outweigh that state.", "The rest of the states lies in shells that aren't named, such as most elements' outer s, or in no orbital, as between the atoms. Most metals' empty p shells aren't projected on, so their neighbours' counts and shares take in part of that weight.", "The empty d shell of Ba is projected on for the shares, and not for the counts.", "The d shell of Ba is wide enough to take in part of the neighbours' states, so its weight in the filled states can be too high.", "These states are calculated without spin–orbit coupling, which would split Ba 5p and Br 4p.", "The remaining notes are on the crystal's structure and ground state.", "The gap in r²SCAN+rVV10 is typically 20 to 30% too narrow, by our tests."], "values": {"filled_shells": {"Ba 5p": {"electrons_per_atom": 6.0, "centre_eV": -12.91, "lower_mark_eV": -13.2, "upper_mark_eV": -12.7}, "As 4s": {"electrons_per_atom": 1.8, "centre_eV": -8.3, "lower_mark_eV": -9.6, "upper_mark_eV": -8.2}, "As 4p": {"electrons_per_atom": 5.0, "centre_eV": -0.36, "lower_mark_eV": -1.0, "upper_mark_eV": -0.1}, "Br 4p": {"electrons_per_atom": 5.8, "centre_eV": -4.25, "lower_mark_eV": -4.5, "upper_mark_eV": -4.1}, "Cl 3p": {"electrons_per_atom": 5.8, "centre_eV": -4.48, "lower_mark_eV": -4.6, "upper_mark_eV": -4.3}}, "shares_within_0.3_eV_of_the_valence_band_top_percent": {"As 4p": 69, "Ba 5d": 26, "Br 4p": 1, "the rest": 4}, "shares_within_0.3_eV_of_the_conduction_band_bottom_percent": {"Ba 5d": 95, "As 4p": 1, "Br 4p": 1, "the rest": 3}, "shares_of_the_highest_filled_state_percent": {"As 4p": 71, "Ba 5d": 24, "Cl 3p": 1, "Br 4p": 1, "the rest": 3}, "shares_of_the_lowest_empty_state_percent": {"Ba 5d": 97, "the rest": 3}}, "structure": {"cell": {"a": 9.505, "c": 23.044}, "sites": [["Ba", "6c", 0, 0, 0.2595], ["Ba", "18h", 0.1655, 0.8345, 0.5922], ["As", "3a", 0, 0, 0], ["As", "9e", 0.5, 0, 0], ["Br", "9d", 0.5, 0, 0.5], ["Cl", "3b", 0, 0, 0.5]], "relaxed_in": "r²SCAN+rVV10", "starting_structure": "a calculated one from the Alexandria database"}, "ground_state": {"method": "r²SCAN+rVV10", "program": "our DFT code", "energy_above_hull_meV_per_atom": 2, "magnetic_order": "none"}, "notes_on_the_results": {"notes": ["The highest energy at which Ba 5p holds most of the states is −12.72 eV, and the next band begins 4.25 eV above that."]}, "run_times": {"this_property": ["Our DFT code, r²SCAN+rVV10 single point with density of states, 2 runs (16 atoms, 4×4×4 k-mesh, 7×7×7 k-mesh for the density of states): 39 to 60 s each on 16 vCPUs (Intel Xeon).", "Of these, the runs added for the analysis of the shells (methods run: r²SCAN+rVV10) used 16 vCPU-minutes.", "Of these, the runs added for the analysis of the band edges (methods run: r²SCAN+rVV10) used 10 vCPU-minutes.", "A calculation may also rest on runs that weren't added for it."]}}